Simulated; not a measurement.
{"material": "amorphous Bi₄₁La₃₀W₁₉Te₁₀ oxide", "nominal_atomic_percent": {"Bi": 14.46, "La": 10.58, "O": 64.73, "Te": 3.53, "W": 6.7}, "how_its_cells_were_made": "The learned potential PET-MAD-S 1.6 cooled 6 melts of about 101 atoms (starting temperature 3700 to 4400 K) at 81 to 96 K/ps, with its pressure corrected to DFT's, to 45% of their starting temperature, and then to 300 K in a few ps. VASP, in r²SCAN+rVV10 without spin, then relaxed each glass's atoms and volume at 0 K. Springs kept the hot anions from pairing. So fast a quench leaves more disorder than a real glass has, and the composition may really crystallise or unmix.", "cell": "Number 4 of 6. One cell's values scatter about the glass's.", "atoms_in_the_cell": {"Bi": 15, "La": 11, "O": 66, "Te": 3, "W": 7}, "structure": {"method": "A learned potential's quench, last relaxed in r²SCAN+rVV10 by our DFT code.", "cubic_cell_side_angstrom": 12.096, "positions_angstrom": {"Bi": [[5.7, 5.65, 0.84], [0.48, 8.43, 10.76], [9.86, 6.42, 10.27], [9.61, 3.36, 7.7], [2.63, 3.12, 7.21], [2.92, 6.07, 9.44], [0.13, 3.87, 9.55], [11.82, 3.46, 4.25], [0.4, 2.08, 0.61], [6.78, 8.75, 11.28], [6.64, 9.87, 7.59], [3.27, 9.24, 8.57], [3.94, 2.93, 11.95], [6.54, 6.24, 8.76], [1.58, 5.67, 0.35]], "La": [[2.93, 1.85, 3.59], [1.25, 0.15, 9.13], [7.9, 2.66, 10.89], [8.19, 4.71, 4.77], [11.84, 10.01, 6.45], [8.29, 11.98, 5.05], [4.93, 6.8, 5.68], [0.25, 6.38, 6.6], [11.81, 8.25, 2.93], [4.11, 11.56, 6.22], [1.76, 11.0, 0.49]], "O": [[10.91, 8.15, 7.52], [10.86, 5.6, 0.6], [10.32, 3.61, 5.68], [2.58, 6.0, 5.55], [8.76, 6.97, 8.52], [3.77, 0.07, 10.87], [0.33, 8.27, 5.15], [4.44, 1.84, 5.45], [5.63, 4.41, 5.46], [5.96, 3.93, 11.74], [6.37, 11.66, 6.26], [9.61, 3.08, 0.52], [0.95, 2.26, 8.14], [9.42, 7.92, 2.75], [0.36, 5.46, 4.31], [9.56, 10.8, 6.71], [6.17, 8.35, 9.2], [1.67, 3.45, 11.63], [1.63, 4.78, 8.19], [5.78, 6.9, 11.31], [4.52, 6.19, 7.89], [7.21, 2.26, 4.94], [8.08, 5.61, 1.02], [7.8, 3.36, 2.58], [7.58, 9.58, 4.24], [1.36, 10.14, 2.97], [2.28, 7.5, 11.37], [1.89, 7.58, 8.3], [11.24, 11.43, 8.52], [6.92, 1.49, 0.63], [0.67, 0.7, 11.23], [10.03, 4.67, 3.09], [9.54, 1.18, 9.62], [6.76, 8.48, 1.67], [3.45, 0.9, 8.01], [3.71, 10.02, 1.49], [4.11, 6.11, 3.47], [2.04, 10.54, 7.41], [6.34, 1.22, 9.73], [8.93, 1.11, 7.1], [10.87, 10.4, 4.07], [8.18, 10.92, 9.06], [9.73, 6.36, 5.79], [0.26, 9.05, 0.65], [1.59, 3.03, 5.38], [0.72, 5.73, 10.45], [11.76, 11.94, 1.65], [7.02, 6.75, 3.93], [0.82, 0.45, 4.39], [2.08, 1.24, 1.53], [5.09, 11.15, 8.65], [7.14, 0.35, 3.05], [7.03, 6.99, 6.73], [2.25, 4.14, 2.86], [3.6, 11.49, 3.89], [11.01, 5.07, 8.21], [5.01, 2.39, 2.49], [7.79, 4.09, 7.06], [8.59, 7.83, 11.18], [3.63, 5.07, 0.1], [10.25, 0.99, 3.75], [8.78, 4.63, 10.14], [4.59, 9.17, 6.68], [1.67, 10.14, 10.31], [1.79, 7.09, 2.7], [4.02, 2.55, 9.82]], "Te": [[5.98, 2.75, 6.26], [9.08, 7.76, 6.83], [3.2, 9.76, 3.24]], "W": [[6.74, 1.92, 2.32], [2.37, 5.73, 3.74], [9.46, 11.96, 8.35], [11.55, 11.93, 3.42], [9.54, 4.67, 1.35], [4.64, 0.74, 9.49], [7.71, 8.21, 3.13]]}}, "density": {"method": "The volume that VASP's r²SCAN+rVV10 gave after the learned potential's quench.", "known_error": "It was 4% from the measured density (root mean square) in 45 oxide glasses and dense films.", "g_per_cm3": 6.93}, "thermal_conductivity": {"method": "Calculated by the harmonic theory of Allen and Feldman, in r²SCAN+rVV10 without spin, by our plane-wave PAW DFT code. That relaxed the cell's atoms again at its volume, to 0.003 eV/Å, and found its force constants by perturbation theory, at 500 eV and Γ. They were interpolated to 4×4×4 wavevectors, with the long-ranged forces of the Born charges. A mode's diffusivity sums its couplings to the others by the heat flux, and we gave that sum's delta function a Gaussian's standard deviation of 0.81 meV, which is four spacings of the lower half of the modes. The modes have Bose–Einstein statistics, and the structure is frozen at every temperature. Anharmonicity, the long free paths of sound waves, any electrons' heat and a film's interfaces are left out.", "known_error": "It usually reads low, and it failed its check on films. For about 55 bulk oxide glasses at room temperature, it gave a median 0.8 of the measured value, and 0.65 to 1.1 for eight in ten. About a quarter of those were measured as diffusivities, which we multiplied by our own heat capacities. For 19 oxide and nitride films the median was 0.8 too, but that range was 0.5 to 1.6, and it predicted the changes between one laboratory's films no better than assuming none. In–Zn and In–Ga–Zn oxides read 0.45 to 0.75, and no oxide of Hf or Zr could be checked. Other temperatures are nearly unchecked, and the cold values can be much lower still, as Si₃N₄'s was at 100 K.", "at_300_k_w_per_m_k": 0.446, "along_x_y_and_z_at_300_k_w_per_m_k": [0.454, 0.451, 0.432], "by_temperature_w_per_m_k": {"100 K": 0.269, "150 K": 0.34, "200 K": 0.389, "250 K": 0.422, "300 K": 0.446, "400 K": 0.475, "500 K": 0.491, "600 K": 0.5}}, "dielectric_response": {"method": "Perturbation theory in r²SCAN+rVV10 by our DFT code, on a shifted 2×2×2 mesh, with the ions' part from the harmonic modes at Γ. One soft mode can dominate that part in a cell.", "known_error": "These weren't themselves checked against measurements. In 356 oxide cells both constants were a median 2% above those of a method in VASP, whose static constant erred by about 25% against measured oxides. That one was 1.6 to 1.8 times too high for five of nine films with much La or Zr, and only 0.4 to 0.6 of the four highest measured constants, those of Nb₂O₅, SrTa₂O₆, LaLuO₃ and a bismuth borate.", "electronic_dielectric_constant": 4.22, "static_dielectric_constant": 18.1, "mean_born_charges_e": {"Bi": 3.77, "La": 4.38, "O": -2.25, "Te": 3.43, "W": 4.83}}, "run_times": ["r²SCAN+rVV10 relaxation, perturbation theory with a field and Allen–Feldman sums in our DFT code (102 atoms): 992 s on 16 vCPUs (AMD EPYC)."]}